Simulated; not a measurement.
{"formula": "SrCo2O4", "space_group": "P2_1/m", "property": "band gap under pressure", "method": {"name": "r²SCAN+U (U = 2.3 eV on Co), from cells of slightly less and more volume with the shape and atoms relaxed, at 0 K", "program": "dft", "known_error": "In our tests of r²SCAN on nine mostly stiff crystals without moments, the gap's dE/d ln V was on average 1.0 eV from the measured one and its dE/dP 7 meV per GPa, though a soft crystal's error per GPa can be many times that."}, "notes": ["The remaining notes are on the crystal's structure and ground state.", "In a compound of low-spin Fe, Co or Ni without moments, the gap in r²SCAN+U can be too wide as well as too narrow."], "caution": "The crystal's structure or ground state is in some doubt; see the notes after the results.", "values": {"gap_slope_with_pressure_meV_per_GPa": 6.7, "gap_slope_with_log_volume_eV": -1.12, "least_direct_gap_slope_with_log_volume_eV": -1.12, "hydrostatic_bulk_modulus_GPa": 168}, "structure": {"cell": {"a": 5.664, "b": 3.842, "c": 7.246, "beta": 101.3}, "sites": [["Sr", "2e", 0.2308, 0.25, 0.4257], ["Co", "2e", 0.3475, 0.25, 0.8832], ["Co", "2e", 0.8459, 0.25, 0.8917], ["O", "2e", 0.0442, 0.25, 0.7054], ["O", "2e", 0.1443, 0.25, 0.0677], ["O", "2e", 0.5578, 0.25, 0.7057], ["O", "2e", 0.64, 0.25, 0.0697]], "relaxed_in": "r²SCAN+U (U = 2.3 eV on Co)", "starting_structure": "a calculated one, made by putting other elements into a structure from the Materials Project or the Crystallography Open Database and relaxing it with the learned potential PET-OMat"}, "ground_state": {"method": "r²SCAN+U", "program": "dft", "energy_above_hull_meV_per_atom": 53, "band_gap_eV": 1.45, "magnetic_order": "none"}, "notes_on_the_results": {"notes": ["With 2% less and more volume (steps of 0.02 in ln V), and the shape and atoms relaxed, the pressure changes by +3.53 and −3.20 GPa, which is a bulk modulus of 168 GPa. Each 1% of volume changes a by 0.27%, b by 0.33% and c by 0.40%, and the angles too.", "The r²SCAN+U gap changes by +22 meV when squeezed and by −23 meV when stretched, so dE/d ln V is −1.12 eV and dE/dP is 6.7 meV per GPa.", "The gap stays direct, so the least direct gap has nearly the same slope.", "The remaining notes are on the crystal's structure and ground state.", "The crystal lies 53 meV per atom above another structure of this formula, one built by analogy with a form of CaCo₂O₄, in space group Pmmn."]}, "run_times": {"this_property": ["r²SCAN+U relaxation in a fixed cell, 7 runs (14 atoms, 240 k-points): from 12 s (2 steps) to 20 s (4 steps) on 16 vCPUs, summing to 1.9 min.", "r²SCAN+U single point with band energies, 3 runs (14 atoms, 240 k-points): from 10 s (bands at 61 k-points) to 10 s (bands at 72 k-points) on 16 vCPUs (AMD EPYC), summing to 30 s.", "Together these used 38 vCPU-minutes."]}}